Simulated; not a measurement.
{"formula": "LaY2AlO", "space_group": "P4/mmm", "property": "Bader charges", "method": {"name": "r²SCAN, with Bader's analysis of the density", "program": "our DFT code", "known_error": "In our tests on over 100 crystals, our DFT code's and VASP's mean charges of an element differed by 0.01 e in the median, and by about 0.3 e at most, in perchlorates, where our DFT code's match a calculation with all the electrons."}, "notes": ["A Bader charge is not an oxidation state: in a salt it's usually smaller, and in an alloy it also counts how the atoms share the space.", "Our own script averages the atoms' charges, and gives any maximum of the density on a bond between two like atoms of a non-metal or metalloid to those atoms.", "Electrons between the atoms, as in an electride, count as an atom's unless the density has a maximum there."], "structure": {"cell": {"a": 4.762, "c": 4.998}, "sites": [["La", "1a", 0, 0, 0], ["Y", "2e", 0, 0.5, 0.5], ["Al", "1c", 0.5, 0.5, 0], ["O", "1b", 0, 0, 0.5]], "relaxed_in": "r²SCAN", "starting_structure": "a calculated one from the Alexandria database"}, "values": {"mean_charges_e": {"La": 1.0, "Y": 1.29, "Al": -2.01, "O": -1.56}, "mean_basin_volumes_Å3": {"La": 24.6, "Y": 19.0, "Al": 38.2, "O": 12.5}}, "ground_state": {"method": "r²SCAN", "program": "our DFT code", "energy_above_hull_meV_per_atom": 58, "magnetic_order": "none"}, "run_times": {"this_property": ["Our DFT code, r²SCAN single point with Bader charges (5 atoms, 768 k-points): 12 s on 4 vCPUs (AMD EPYC)."]}}